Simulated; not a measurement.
{"formula": "SbO2", "space_group": "C2/c", "property": "point defect", "of": {"defect": "interstitial H"}, "method": {"name": "HSE06 supercell at one k-point, with the atoms held where r²SCAN left them after a search in PBEsol, and corrected for its size", "program": "VASP 6.6.1, with our DFT code for the band gap and the permittivities, and pydefect 0.10.1 for the correction"}, "notes": ["Charges from +1 to −1 were calculated, in a supercell of 72 atoms whose images lie 10.2 Å apart. There, at one mean-value k-point, away from Γ, VASP relaxed 14 defect structures with PBEsol, and then, with r²SCAN, the best at each charge that the defect held. A relaxation stops, often at its first step in the second functional, once it is predicted to gain under 4 meV more in the first or 8 meV in the second, and that gain is counted. One that runs out of steps may have up to 50 meV left. The size correction (after Kumagai and Oba) uses a static permittivity of 12 to 31 by axis.", "VASP then ran HSE06 on four of the defect's structures and on the perfect cell, with the atoms held. Those are the states that were stable in r²SCAN or might become so, and the hybrid hasn't tested any other charge. The valence-band top is the perfect cell's highest level, moved by r²SCAN's step from its k-point to the true top, and the gap of 3.5 eV is HSE06's by our DFT code. These values leave out spin–orbit coupling, which hardly changes the ground state's gap.", "Only its likeliest places were calculated, so a lower one may have been missed. Only the nearest neighbours are listed, so longer bonds may be left out.", "The remaining notes are on the crystal's structure and ground state.", "The gap in r²SCAN is typically 20 to 30% too narrow, by our tests."], "caution": "Some of these results are doubtful; see the notes after them.", "structure": {"cell": {"a": 12.127, "b": 4.864, "c": 5.406, "beta": 104.21}, "sites": [["Sb", "4c", 0.25, 0.25, 0], ["Sb", "4e", 0, 0.2124, 0.25], ["O", "8f", 0.0938, 0.0876, 0.9657], ["O", "8f", 0.1924, 0.4483, 0.6761]], "relaxed_in": "r²SCAN", "starting_structure": "a measured one from the Crystallography Open Database"}, "values": {"host_band_gap_eV": 3.51, "stable_charges": null, "transition_levels": [{"charges": "+1/-1", "above_valence_band_eV": null, "below_conduction_band_eV": null}]}, "ground_state": {"method": "r²SCAN", "program": "our DFT code", "energy_above_hull_meV_per_atom": 0, "magnetic_order": "none"}, "notes_on_the_results": {"notes": ["As the Fermi level rises through the gap, the defect's charge seems to go from +1 to −1. (+1/−1) isn't settled: at a charge of 0, the study in r²SCAN, with self-interaction taken out, traps its electron, and the hybrid binds it less than that study does, and by under 0.6 eV if at all, on a structure from that study. Whatever that state's energy, the charges +1 and −1 cross 3.22 eV above the valence-band top and 0.29 eV below the conduction-band bottom, so the donor level is at least that deep. The charge of −1 may not be stable at all, since the state at a charge of 0 may lie lower.", "Counting from the valence-band top, the study from r²SCAN's energies, in the same gap, has (+1/0) at 3.05 eV; (0/−1) unsettled at 3.42 eV. That study's energy at a charge of 0 isn't plain r²SCAN's, whose self-interaction tends to spread a carrier. The trapped electron's energy is taken from its orbital, as calculated in the same structure without that carrier. Not all of that study's levels are settled.", "At a charge of +1, it has 1 O at 1.03 Å. At a charge of −1, it has 1 O at 1.03 Å.", "With self-interaction taken out, the study in r²SCAN traps an electron 0.46 eV from the conduction-band bottom, at a charge of 0. Methods can differ by half an eV or more on such a carrier, even on one structure.", "In r²SCAN the lowest state at a charge of −1 came from the proton's own structure, and lies 0.31 eV below the best from the other starting structures. From +1 to that state the H stays bonded to O, and one Sb–O bond lengthens from 2.10 to 2.37 Å.", "These further numbers aren't settled. A state at a charge of 0 isn't counted, since a carrier is bound less than in r²SCAN with its self-interaction taken out. If it is counted, then by HSE06's own states, at +1, 0 and −1, the metastable (+1/0) lies 0.11 eV below the conduction-band bottom.", "HSE06 often makes so wide a gap too narrow, by a few tenths of an eV or, in the widest, by over 2 eV, so levels may lie further from one edge or both than is given, and one just inside the true gap may be missed."], "on_the_method": {"known_error": "This sort of defect wasn't checked systematically, but donors' levels deeper than 0.1 eV were 0.3 eV from measured ones on average, and anion vacancies' 0.5 eV."}}, "run_times": {"this_property": ["Our DFT code, r²SCAN single point (12 atoms, 60 k-points): 4 s on 4 vCPUs (AMD EPYC).", "Our DFT code, HSE06 single point with band energies (12 atoms, 60 k-points, bands at 3 k-points): 2.5 min on 16 vCPUs (Intel Xeon).", "Our DFT code, r²SCAN single point with band energies (12 atoms, 120 k-points, bands at 4 k-points): 8 s on 4 vCPUs (AMD EPYC).", "Our DFT code, r²SCAN DFPT Γ-point phonons, permittivity and Born charges with their ground state (12 atoms, 100 k-points, further k-points of its own for the field's response): 26 s on 16 vCPUs (AMD EPYC).", "pydefect, finite-size charge corrections, 27 runs: 1 to 3 s each on 4 vCPUs, summing to 58 s.", "Its runs, timed or not, include those on the perfect crystal, and the semilocal search for the defect's structures."]}}